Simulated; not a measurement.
{"formula": "Ag5SiS4", "space_group": "Pmmn", "property": "orbital make-up of the electronic states", "method": {"name": "r²SCAN, with Löwdin's projections of the states", "program": "our DFT code", "known_error": "In our tests on 61 crystals, our DFT code and VASP agreed within 0.05 eV on a centre and 1 point on a share nine times in ten, but another choice of orbitals often changes a share by 10 to 60% of itself, and typically moves a centre by 0.1 eV, or by 0.3 for an early metal's d and 0.7 for a metal's p."}, "notes": ["Our DFT code projects the states on free atoms' orbitals, made orthogonal by Löwdin's method, and our own script averages over energy, so counts and shares are approximate.", "A shell's centre is the mean energy of the middle 80% of its filled states, over all its element's atoms, and its marks are the means around their 10% and 90% points. Its count includes its share of the bonds, so a formally empty shell has one too.", "Energies are from the Fermi level, and states are counted down to −12 eV, or −17 for Si 3p and S 3p. A shell may have gaps between its marks, so its centre is a mean and needn't be a level. Weight in a distant band can pull a mark far out, and the centre too.", "Densities of states are of both spins, and are converged to about 5%, except beside narrow peaks and in dips. Those at the Fermi level are averaged over about 0.1 eV, so beside a steep edge they take in its tail."], "caution": "Some of these results are doubtful; see the notes after them.", "structure": {"origin_choice": 2, "cell": {"a": 7.422, "b": 10.128, "c": 5.772}, "sites": [["Ag", "2a", 0.25, 0.25, 0.1423], ["Ag", "8g", 0.0571, 0.1069, 0.7926], ["Si", "2b", 0.25, 0.75, 0.7486], ["S", "4e", 0.25, 0.5799, 0.9717], ["S", "4f", 0.5032, 0.25, 0.4405]], "relaxed_in": "r²SCAN", "starting_structure": "a calculated one from the Alexandria database"}, "values": {"filled_shells": {"Ag 4d": {"electrons_per_atom": 9.8, "centre_eV": -4.4, "lower_mark_eV": -5.7, "upper_mark_eV": -2.9}, "Si 3p": {"electrons_per_atom": 2.2, "centre_eV": null, "lower_mark_eV": null, "upper_mark_eV": -3.2}, "S 3p": {"electrons_per_atom": 4.8, "centre_eV": -4.27, "lower_mark_eV": -7.0, "upper_mark_eV": -1.7}}, "states_at_the_fermi_level_per_eV_per_atom": 0.23, "mean_states_per_eV_per_atom_in_ranges_from_the_fermi_level": {"−1.5 to 0 eV": 0.18, "−0.3 to 0 eV": 0.23, "0 to 0.3 eV": 0.22, "0 to 1.5 eV": 0.078}, "shares_at_the_fermi_level_percent": {"S 3p": 28, "Ag 4d": 11, "Si 3p": 4, "the rest": 57}, "states_at_the_fermi_level_per_eV_per_atom_of_its_element": {"Ag 4d": 0.054, "Si 3p": 0.082, "S 3p": 0.16}}, "ground_state": {"method": "r²SCAN", "program": "our DFT code", "energy_above_hull_meV_per_atom": 104, "magnetic_order": "none"}, "notes_on_the_results": {"notes": ["Part of Si 3p lies far down, among the s bands, which pull its lower mark down to −14.3 eV, and can pull its centre too, which comes out at −8.27 eV, so neither is given as a value.", "Within 1.5 eV of the Fermi level the density of states, per eV and atom and averaged over about 0.1 eV, is highest (0.35) at −1.45 eV. Unaveraged, it is under 0.002, as in a gap or a very light band, from about +0.73 to +1.18 eV.", "The rest of the states lies in shells that aren't named, such as most elements' outer s, or in no orbital, as between the atoms. At the Fermi level it is so large that the named shells are a poor description. Most metals' empty p shells aren't projected on, so their neighbours' counts and shares take in part of that weight."]}, "run_times": {"this_property": ["Our DFT code, r²SCAN single point with density of states (20 atoms, 120 k-points, 756-point k-mesh for the density of states): 1.7 min on 16 vCPUs (Intel Xeon)."]}}